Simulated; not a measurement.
{"series": "Core levels after adsorption of the hydrides of Si, P, S and Cl on bare TiN(100)", "what_changes": "the element", "about": "These values are gathered from the members' own records, and the series may have further members that aren't given here. A pair of members is compared in the methods that have both. The methods disagree on it if two put it in opposite orders, each by more than any stated margin, and it's otherwise too close to tell if one is within that margin. Signs are counted likewise. A percentage is null where the mean size is within the margin. Agreement between methods doesn't show that they're right.", "quantities": [{"quantity": "shift of the named atom's line from the free molecule's, in eV", "methods_and_checks": ["Plane-wave PAW DFT in VASP 6.6.1, as the difference of total energies with and without a core hole, corrected on a surface for the hole's periodic images. Each functional takes the same structure, which r²SCAN+rVV10 in our DFT code relaxed, mostly from a learned potential's proposal. Each element's binding energies are tied to one measured line, so the functionals' agreement on their size shows little, and it's their changes between members that test them. The runs have a frozen core, and on our test molecules r²SCAN's 2p shifts of Al, Si, P and S were on average 6 to 7% larger than all-electron PySCF's, by up to 0.6 eV, and some metals' were off by as large a share or more. A small shift whose initial- and final-state parts nearly cancel can be off by a larger one. A member with unlike atoms of an element gives the sort that its note names. Unless the quantity names an element, that atom can be of another element from one member to the next, as the one that binds comes first. Outside metals each face has its own zero, its vacuum level, so a change of binding energy between faces includes that of their potentials, and spectra wouldn't show it as it stands. Members can differ in their site and coverage, and their own records have the known errors."], "members": [{"member": "SiH4", "note": "2p3/2 of Si in SiH4, bonded to 4 H, and to N of the surface; counted from free SiH4's Si bonded to 4 H; its sort is unchecked against measurements", "r²SCAN": -2.92, "RPBE": -3.12, "PBEsol": -2.91}, {"member": "PH3", "note": "2p3/2 of P in PH3, bonded to 3 H, and to Ti of the surface; counted from free PH3's P bonded to 3 H; its sort is unchecked against measurements", "r²SCAN": -2.51, "RPBE": -2.73, "PBEsol": -2.45}, {"member": "H2S", "note": "2p3/2 of S in H2S, bonded to 2 H, and to Ti of the surface; counted from free H2S's S bonded to 2 H; its sort is unchecked against measurements", "r²SCAN": -2.82, "RPBE": -3.05, "PBEsol": -2.73}], "agreement": {"margin": 0.1, "all methods": {"on_each_member's_sign": {"agree": 3, "disagree": 0}, "on_each_pair's_order": {"agree": 2, "disagree": 0, "too_close_to_tell": 1}}, "RPBE against r²SCAN": {"on_each_member's_sign": {"agree": 3, "disagree": 0}, "on_each_pair's_order": {"agree": 2, "disagree": 0, "too_close_to_tell": 1}, "mean_difference": -0.217, "mean_absolute_difference_as_percent_of_the_mean_size": 7.9, "mean_absolute_difference_in_changes_between_members_as_percent_of_their_mean_size": 7.3}, "PBEsol against r²SCAN": {"on_each_member's_sign": {"agree": 3, "disagree": 0}, "on_each_pair's_order": {"agree": 2, "disagree": 0, "too_close_to_tell": 1}, "mean_difference": 0.0533, "mean_absolute_difference_as_percent_of_the_mean_size": 1.9, "mean_absolute_difference_in_changes_between_members_as_percent_of_their_mean_size": 19.5}}}, {"quantity": "shift from the substrate's own line, of a surface atom that the species has changed, in eV", "methods_and_checks": ["Plane-wave PAW DFT in VASP 6.6.1, as the difference of total energies with and without a core hole, corrected on a surface for the hole's periodic images. Each functional takes the same structure, which r²SCAN+rVV10 in our DFT code relaxed, mostly from a learned potential's proposal. Each element's binding energies are tied to one measured line, so the functionals' agreement on their size shows little, and it's their changes between members that test them. The runs have a frozen core, and on our test molecules r²SCAN's 2p shifts of Al, Si, P and S were on average 6 to 7% larger than all-electron PySCF's, by up to 0.6 eV, and some metals' were off by as large a share or more. A small shift whose initial- and final-state parts nearly cancel can be off by a larger one. A member with unlike atoms of an element gives the sort that its note names. Unless the quantity names an element, that atom can be of another element from one member to the next, as the one that binds comes first. Outside metals each face has its own zero, its vacuum level, so a change of binding energy between faces includes that of their potentials, and spectra wouldn't show it as it stands. Members can differ in their site and coverage, and their own records have the known errors."], "members": [{"member": "SiH4", "note": "1s of surface N bonded to 5 Ti, and to Si of the species; its sort is unchecked against measurements", "r²SCAN": 0.3, "RPBE": 0.26, "PBEsol": 0.24}, {"member": "PH3", "note": "2p3/2 of surface Ti bonded to 5 N, and to P of the species; its sort is unchecked against measurements", "r²SCAN": 0.01, "RPBE": -0.01, "PBEsol": -0.01}, {"member": "H2S", "note": "2p3/2 of surface Ti bonded to 5 N, and to S of the species; its sort is unchecked against measurements", "r²SCAN": 0.06, "RPBE": 0.04, "PBEsol": 0.04}], "agreement": {"margin": 0.1, "all methods": {"on_each_member's_sign": {"agree": 1, "disagree": 0, "too_close_to_tell": 2}, "on_each_pair's_order": {"agree": 2, "disagree": 0, "too_close_to_tell": 1}}, "RPBE against r²SCAN": {"on_each_member's_sign": {"agree": 1, "disagree": 0, "too_close_to_tell": 2}, "on_each_pair's_order": {"agree": 2, "disagree": 0, "too_close_to_tell": 1}, "mean_difference": -0.0267, "mean_absolute_difference_as_percent_of_the_mean_size": 21.6, "mean_absolute_difference_in_changes_between_members_as_percent_of_their_mean_size": 6.9}, "PBEsol against r²SCAN": {"on_each_member's_sign": {"agree": 1, "disagree": 0, "too_close_to_tell": 2}, "on_each_pair's_order": {"agree": 2, "disagree": 0, "too_close_to_tell": 1}, "mean_difference": -0.0333, "mean_absolute_difference_as_percent_of_the_mean_size": 27.0, "mean_absolute_difference_in_changes_between_members_as_percent_of_their_mean_size": 13.8}}}]}